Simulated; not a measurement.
{"formula": "Ti3Sn7O20", "space_group": "Cmmm", "property": "vacancy", "of": {"defect": "O vacancy", "site": ["O", "4i", 0, 0.2972, 0], "charge": 0}, "method": {"name": "r²SCAN supercell, relaxed in a fixed cell", "program": "dft", "known_error": "In 25 pure metals the vacancy's energy was 0.3 eV from the measured one on average and up to 1.1 eV off, and O's in twelve oxides 0.8 eV and up to 1.9; no alloy or metallic compound was checked, and of magnetic compounds only two oxides, whose O vacancies were 0.3 and 0.9 eV too high."}, "notes": ["It is in a supercell of 120 atoms that repeats every 9.4 Å.", "In the compound the chemical potential of O is at most its element's, and wherever it is lower, the vacancy costs less by as much.", "Only the neutral defect was calculated, though in a crystal with a gap a charged one may cost less.", "An element's sites are numbered in the order in which the structure lists them.", "The values leave out spin–orbit coupling.", "The remaining notes are on the crystal's structure and ground state.", "The gap in r²SCAN is typically 20 to 30% too narrow, by our tests."], "structure": {"cell": {"a": 6.657, "b": 6.662, "c": 15.678}, "sites": [["Ti", "2a", 0, 0, 0], ["Ti", "4l", 0, 0.5, 0.2995], ["Sn", "2c", 0.5, 0, 0.5], ["Sn", "4k", 0, 0, 0.1993], ["Sn", "4k", 0, 0, 0.3975], ["Sn", "4l", 0, 0.5, 0.0995], ["O", "4h", 0.1942, 0, 0.5], ["O", "4i", 0, 0.2972, 0], ["O", "8n", 0, 0.3088, 0.2032], ["O", "8n", 0, 0.3092, 0.3955], ["O", "8o", 0.1912, 0, 0.0959], ["O", "8o", 0.2029, 0, 0.2987]], "relaxed_in": "r²SCAN", "starting_structure": "a calculated one from the Materials Project"}, "values": {"formation_energy_with_its_atom_put_in_its_element_eV": 4.26, "the_same_with_no_atom_moved_eV": 4.96, "element_as": "O₂ molecules", "change_of_net_moment_muB": 0.0}, "ground_state": {"method": "r²SCAN", "program": "dft", "energy_above_hull_meV_per_atom": 30, "magnetic_order": "none"}, "notes_on_the_results": {"notes": ["Of the sites that DFT relaxed, the cheapest is O2.", "Relaxing moves the nearest atoms: 1 Ti by 0.25 Å outwards; 2 Sn by 0.14 Å inwards.", "The crystal's gap in r²SCAN is 2.38 eV, and the vacancy leaves 2.0 electrons in it, about 1.0 eV above the valence band.", "A learned potential (PET-OMat) gave DFT its first guesses, and found no other low minimum by pushing the atoms around this vacancy. Also relaxed: O6, 0.01 eV higher (its largest move is Ti's 0.24 Å and its highest filled level lies about 0.9 eV above the valence band); O3, 0.17 eV higher (its largest move is Sn's 0.29 Å, its shortest new contact is Sn–Sn at 3.17 Å and its highest filled level lies about 0.7 eV above the valence band); O5, 0.18 eV higher (its largest move is Sn's 0.28 Å, its shortest new contact is Sn–Sn at 3.18 Å and its highest filled level lies about 0.8 eV above the valence band); O4, 0.23 eV higher; O1, 0.29 eV higher."]}, "run_times": {"this_property": ["The learned potential PET-OMat, relaxations of a supercell with a vacancy (119 atoms, 6 defect positions): 3.4 min on 16 vCPUs (AMD EPYC).", "r²SCAN relaxation in a fixed cell, 8 runs (4 k-points): from 14 s (120 atoms, 6 steps) to 53 s (119 atoms, 11 steps) on 16 vCPUs, summing to 4.3 min.", "r²SCAN single point, 19 runs (119 atoms): from 17 s (4 k-points) to 62 s (16 k-points) on 16 vCPUs, summing to 12 min.", "r²SCAN single point, 5 runs: from 9 s (30 atoms, 16 k-points) to 58 s (119 atoms, 4 k-points) on 4 vCPUs, summing to 3.0 min.", "Together these used 5.3 vCPU-hours.", "Its runs, timed or not, include those on the perfect crystal, but not any shared ones behind its element's energy."]}}